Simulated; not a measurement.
{"reaction": "SF5 → SF4 + F", "what": "Loss of F from sulfur pentafluoride as a radical, in the gas", "about": "Each species is calculated as one uncharged molecule in vacuum, in its lowest form found, whatever its form in a real solid, liquid or vapour. Molecules are chosen to fill series, and some have never been made.", "series": ["Loss of F from MF5 as a radical, in the gas", "Loss of F from SFₙ as a radical, in the gas"], "method": {"program": "The DFT code, in Gaussian basis sets, with all electrons and scalar relativity (X2C).", "structures": "Shapes, conformers and spins were searched with the learned potential OrbMol-v2. The lowest few of each spin were then relaxed in PBE0-D3(BJ), which also gave the harmonic vibrations. That used x2c-TZVPPall on C and H, and the energies' basis on other atoms.", "energies": "Single points on those structures, each with a search for lower electronic states, in x2c-TZVPPall (quadruple zeta from K on) with added diffuse functions, and with no counterpoise correction. Open shells are unrestricted, and so is a singlet where that lowers it. Each species has the spin that is lowest in ωB97M-V, which is the main method. ωB97M(2) is a double hybrid.", "CCSD(T)": "On restricted Hartree–Fock orbitals, in x2c-TZVPPall, plus MP2's change on going to x2c-QZVPPall with added diffuse functions. Hf to Hg instead have cc-pwCVTZ-PP and cc-pwCVQZ-PP, with core potentials. The valence is correlated, with any shells just under it, and the rest is frozen. It isn't extrapolated to a complete basis.", "thermal_terms": "An ideal gas at 1 bar, of rigid rotors with PBE0-D3(BJ)'s unscaled harmonic vibrations. The entropy of modes under about 100 cm⁻¹ is damped by Grimme's formula. Only one conformer counts, so entropies and free energies of floppy molecules are rough. All the methods share these terms, and the spin–orbit shift.", "charges_and_bond_orders": "Intrinsic charges and spin populations come from the DFT code's own form of intrinsic atomic orbitals, and bond orders are Wiberg–Mayer indices in similar orbitals.", "spin_orbit_coupling": "Only degenerate radicals' first-order lowering is counted, from their PBE0 orbitals, or for a free atom from the DFT code's built-in PBE atom."}, "check_against_measurements": "This reaction counts as unchecked, as the check had too few cases like it. On 36 measured main-group bond enthalpies (nearly all to H, halogens or alkyls, and none of them to Ga or In), ωB97M-V is off by a mean of 10 kJ/mol (3.1%), and passes the marks that were set beforehand.", "check_of_the_search": "Of 139 random reactions that were searched again, with 2.5 times the effort and other random starts, 0 of 263 species and 2 of 32 saddles came out over 4 kJ/mol lower. The largest fall in a barrier was 41 kJ/mol (13%). The reaction enthalpies moved by a mean of 0.1 kJ/mol (0.04%). That leaves out 1 whose repeat hadn't ended.", "products_less_reactants": {"enthalpy_at_298_K_kJ_per_mol": {"ωB97M-V": 157.7, "PBE0-D3(BJ)": 175.3, "r²SCAN-D4": 197.1, "ωB97M(2)": 154.8, "CCSD(T)": 156.8}, "agreement": "The 5 values agree on its sign. They span 42 kJ/mol, or 27% of ωB97M-V's.", "its_parts_kJ_per_mol": {"ωB97M-V electronic energy": 164.1, "spin–orbit shift": -1.7, "PBE0-D3(BJ) zero-point energy": -9.6, "heating to 298 K": 4.8}, "PBE0-D3(BJ)_entropy_at_298_K_J_per_mol_K": 145, "ωB97M-V_Gibbs_energy_at_1_bar_kJ_per_mol": {"298 K": 115, "500 K": 85, "700 K": 56}, "D3(BJ)_dispersion's_part_of_PBE0's_value_kJ_per_mol": 2.2}, "the_broken_bond_in_PBE0-D3(BJ)": {"ligand": "F", "distances_Å": {"S–F": 1.605}, "bond_order": 0.65, "relaxed_force_constant_N_per_m": 366, "ligand's_intrinsic_charge_e": -0.46, "ligand's_Bader_charge_e": -0.65, "electronic_energy_to_part_the_unrelaxed_fragments_kJ_per_mol": 206, "their_relaxation_afterwards_kJ_per_mol": {"the rest": -25, "the ligand": 0}}, "ceilings_on_the_rate": {"method": "A rough ceiling, as no path was searched: the equilibrium constant, times the rate at which the two products would rejoin if every collision of hard spheres 5 Å across did so, and at most kT/h. A barrier to rejoining, a change of spin or the need to line up makes the real rate lower, perhaps by powers of ten. It's the forward rate alone, in the high-pressure limit, so a small molecule at a reactor's pressure can be far slower, and a surface far faster. The rates aren't checked against measurements, and an error of 10 kJ/mol changes one 8-fold at 300 °C. The methods share their entropies, whose error can be tenfold too, and isn't in the spread.", "200 °C": {"log10_of_the_rate_per_s": {"ωB97M-V": 0.2, "PBE0-D3(BJ)": -1.8, "r²SCAN-D4": -4.2, "ωB97M(2)": 0.5, "CCSD(T)": 0.3}, "spread_across_methods_in_powers_of_ten": 4.7, "in_ωB97M-V": {"set_by": "the products' parting", "ΔH_kJ_per_mol": 158, "log10_of_the_prefactor_of_exp(−ΔH/RT)_per_s": 17.7}}, "300 °C": {"log10_of_the_rate_per_s": {"ωB97M-V": 3.2, "PBE0-D3(BJ)": 1.6, "r²SCAN-D4": -0.4, "ωB97M(2)": 3.4, "CCSD(T)": 3.2}, "spread_across_methods_in_powers_of_ten": 3.9, "in_ωB97M-V": {"set_by": "the products' parting", "ΔH_kJ_per_mol": 159, "log10_of_the_prefactor_of_exp(−ΔH/RT)_per_s": 17.6}}, "400 °C": {"log10_of_the_rate_per_s": {"ωB97M-V": 5.3, "PBE0-D3(BJ)": 3.9, "r²SCAN-D4": 2.2, "ωB97M(2)": 5.5, "CCSD(T)": 5.4}, "spread_across_methods_in_powers_of_ten": 3.3, "in_ωB97M-V": {"set_by": "the products' parting", "ΔH_kJ_per_mol": 159, "log10_of_the_prefactor_of_exp(−ΔH/RT)_per_s": 17.6}}}, "species": [{"species": "SF5", "name": "sulfur pentafluoride", "formula": "F5S", "spin": "doublet", "⟨S²⟩_in_ωB97M-V": 0.753, "starts_relaxed": {"by the learned potential": 16, "by DFT, until clearly higher": 3}, "in_PBE0-D3(BJ)": {"bonds_to_the_centre": [{"ligand": "F", "count": 4, "distances_Å": {"S–F": 1.605}, "bond_order": 0.65, "relaxed_force_constant_N_per_m": 366, "ligand's_intrinsic_charge_e": -0.46}, {"ligand": "F", "count": 1, "distances_Å": {"S–F": 1.544}, "bond_order": 0.68, "relaxed_force_constant_N_per_m": 528, "ligand's_intrinsic_charge_e": -0.44}], "angles_degrees": {"F–S–F": [90, 92, 177]}, "centre's_charge_e": {"intrinsic": 2.29, "Bader": 3.28}, "centre's_intrinsic_spin_population": 0.53, "dipole_moment_D": 0.26, "highest_filled_level_eV": -8.92, "orbital_gap_eV": 4.47, "zero_point_energy_kJ_per_mol": 40.4, "entropy_at_298_K_J_per_mol_K": 309, "strongest_harmonic_infrared_bands_[cm⁻¹,km/mol]": [[518, 3], [544, 27], [638, 11], [828, 932], [897, 143]], "atoms_Å": "S 0.000 0.000 0.000; F -1.091 -1.127 -0.342; F 1.027 -0.685 -1.026; F 1.056 1.178 0.268; F -1.061 0.737 0.952; F 0.554 -0.828 1.180"}}, {"species": "SF4", "name": "sulfur tetrafluoride", "formula": "F4S", "spin": "singlet", "starts_relaxed": {"by the learned potential": 16, "by DFT, until clearly higher": 3}, "in_PBE0-D3(BJ)": {"bonds_to_the_centre": [{"ligand": "F", "count": 2, "distances_Å": {"S–F": 1.554}, "bond_order": 0.75, "relaxed_force_constant_N_per_m": 506, "ligand's_intrinsic_charge_e": -0.42}, {"ligand": "F", "count": 2, "distances_Å": {"S–F": 1.651}, "bond_order": 0.6, "relaxed_force_constant_N_per_m": 314, "ligand's_intrinsic_charge_e": -0.53}], "angles_degrees": {"F–S–F": [88, 101, 173]}, "centre's_charge_e": {"intrinsic": 1.9, "Bader": 2.7}, "dipole_moment_D": 0.61, "highest_filled_level_eV": -9.93, "orbital_gap_eV": 7.87, "zero_point_energy_kJ_per_mol": 30.8, "entropy_at_298_K_J_per_mol_K": 295, "strongest_harmonic_infrared_bands_[cm⁻¹,km/mol]": [[348, 9], [523, 19], [740, 634], [867, 173], [897, 107]], "atoms_Å": "S 0.000 0.000 0.000; F -0.096 -1.544 -0.149; F -1.476 0.425 -0.239; F -0.386 -0.197 1.593; F 0.217 0.078 -1.635"}}, {"species": "F", "name": "fluorine atom", "formula": "F", "smiles": "[F]", "spin": "doublet", "⟨S²⟩_in_ωB97M-V": 0.752}], "run_times": ["search over shapes, conformers and spins, with the learned potential OrbMol-v2, 2 runs (5 to 6 atoms): 16 to 17 s each on 4 vCPUs (AMD EPYC, Intel Xeon).", "PBE0-D3(BJ) relaxations and vibrations, in the DFT code, 3 runs (1 to 6 atoms): 4 to 92 s each on 4 vCPUs (AMD EPYC).", "single points in four functionals, with PBE0's charges and bond orders, in the DFT code, 3 runs (1 to 6 atoms): 3 to 40 s each on 4 vCPUs (AMD EPYC).", "CCSD(T) in a triple-zeta basis, and MP2 in a quadruple-zeta one, in the DFT code, 2 runs (5 to 6 atoms): 15 to 90 s each on 8 vCPUs (AMD EPYC).", "CCSD(T) in a triple-zeta basis, and MP2 in a quadruple-zeta one, in the DFT code (1 atoms): 4 s on 4 vCPUs (AMD EPYC).", "PBE0-D3(BJ) single points of the two unrelaxed fragments, in the DFT code (5 atoms): 5 s on 4 vCPUs (AMD EPYC)."]}